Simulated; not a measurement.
{"formula": "Sr3CaF8", "space_group": "I4/mmm", "property": "Seebeck coefficient against doping and temperature", "of": {"carriers": "holes"}, "method": {"name": "Boltzmann equation at a constant relaxation time, on HSE06's bands with spin–orbit coupling, as our own script fitted them to its levels and r²SCAN's", "program": "The DFT code and BoltzTraP2 26.3.1", "known_error": "In our only tests with gaps over 1 eV in r²SCAN, on three oxides and TiCoSb, whose gaps reach 2.2 eV, it fell short of all 14 measured coefficients, typically by a third."}, "notes": ["BoltzTraP2 interpolated the bands from 104 k-points that symmetry leaves distinct, and misses further points near the edges by about 3 meV.", "Each mass is that of one parabolic band with as many holes and the same conductivity or Seebeck coefficient.", "The values without an axis are for grains of all orientations side by side.", "While one sign of carrier conducts, the coefficient depends on how the relaxation time changes with energy, and not on its length. The second set of values has scattering in proportion to the density of states, which in doped crystals missed measurements by more, nearly always falling short, and sometimes had the wrong sign.", "Doping only moves the Fermi level in the static crystal's bands, which is crude at 10²¹ per cm³. Phonon drag and polarons are left out, and whether the crystal can be so doped or so heated isn't calculated.", "The remaining notes are on the crystal's structure and ground state.", "The gap of a halide in r²SCAN is typically 25 to 35% too narrow, by our tests."], "caution": "Some of these results are doubtful; see the notes after them.", "values": {"net_doping_per_cm3": [1e+18, 1e+19, 1e+20, 1e+21], "seebeck_coefficient_microvolt_per_K": {"300 K": [809, 611, 414, 230], "600 K": [910, 712, 514, 318], "900 K": [956, 758, 560, 362]}, "seebeck_coefficient_with_scattering_by_density_of_states_microvolt_per_K": {"300 K": [704, 506, 309, 128], "600 K": [830, 631, 434, 241], "900 K": [904, 707, 509, 314]}, "seebeck_coefficient_by_axis_microvolt_per_K": {"a": {"300 K": [819, 621, 424, 238], "600 K": [914, 716, 518, 322], "900 K": [961, 763, 565, 367]}, "c": {"300 K": [791, 592, 396, 216], "600 K": [901, 703, 505, 310], "900 K": [945, 747, 548, 351]}}, "conductivity_over_relaxation_time_1e18_per_ohm_m_s": {"300 K": [0.0081, 0.081, 0.81, 7.5], "600 K": [0.0052, 0.052, 0.52, 5.1], "900 K": [0.0041, 0.041, 0.4, 4.0]}, "conductivity_over_relaxation_time_by_axis_1e18_per_ohm_m_s": {"a": {"300 K": [0.0079, 0.079, 0.79, 7.6], "600 K": [0.0054, 0.054, 0.54, 5.2], "900 K": [0.0042, 0.042, 0.42, 4.2]}, "c": {"300 K": [0.0085, 0.085, 0.84, 7.5], "600 K": [0.005, 0.05, 0.5, 4.8], "900 K": [0.0037, 0.037, 0.37, 3.6]}}, "fermi_level_below_the_valence_band_top_eV": {"300 K": [-0.17, -0.11, -0.05, 0.02], "600 K": [-0.42, -0.3, -0.18, -0.06], "900 K": [-0.69, -0.51, -0.33, -0.15]}, "conductivity_mass_in_electron_masses": {"300 K": [3.5, 3.5, 3.5, 3.7], "600 K": [5.4, 5.4, 5.4, 5.5], "900 K": [6.9, 6.9, 7.0, 7.1]}, "seebeck_mass_in_electron_masses": {"300 K": [12, 12, 12, 12], "600 K": [13, 13, 13, 13], "900 K": [12, 12, 12, 12]}, "highest_power_factor_over_relaxation_time_1e10_W_per_m_K2_s": {"300 K": 40, "600 K": 51, "900 K": 52}, "doping_at_that_power_factor_per_cm3": {"300 K": 1e+21, "600 K": 1e+21, "900 K": 1e+21}, "seebeck_coefficient_at_that_power_factor_microvolt_per_K": {"300 K": 230, "600 K": 318, "900 K": 362}, "gap_of_these_bands_eV": 9.05}, "structure": {"cell": {"a": 5.707, "c": 11.401}, "sites": [["Sr", "2a", 0, 0, 0], ["Sr", "4d", 0, 0.5, 0.25], ["Ca", "2b", 0, 0, 0.5], ["F", "16m", 0.243, 0.243, 0.3781]], "relaxed_in": "r²SCAN", "starting_structure": "a calculated one from the Alexandria database"}, "ground_state": {"method": "r²SCAN", "program": "dft", "energy_above_hull_meV_per_atom": 10, "magnetic_order": "none"}, "notes_on_the_results": {"notes": ["The bands are r²SCAN's, corrected by a fit to HSE06's own levels at 53 k-points. Near the edges the fit misses a point that is left out of it by about 3 meV, on average.", "The bands have a gap of 9.05 eV, against a gap of 7.62 eV in r²SCAN with spin–orbit coupling.", "Within 0.3 eV of their top, the valence bands have maxima at the zone-boundary point k = (0, 0, 1) (one valley, shared by 2 bands), at Γ (one valley), at a point near k = (0.39, 0, 0) (4 valleys, shared by 2 bands, 0.07 eV lower), at the zone-boundary point k = (0.5, 0.5, 0) (2 valleys, 0.08 eV lower) and further off at other points. Here k is in the reciprocal axes of the conventional cell. Valleys with a barrier of under 15 meV between them count as one.", "The highest power factor is sought among the dopings of 10¹⁷ to 10²¹ per cm³ that give the coefficient the carriers' own sign, and leave the Fermi level within 0.5 eV of the gap. At 300, 600 and 900 K it is still rising at one of those limits."]}, "run_times": {"this_property": ["r²SCAN+SOC single point with band energies, 5 runs (12 atoms, 75 k-points): from 6 s (bands at 5 k-points) to 24 s (bands at 84 k-points) on 16 vCPUs (AMD EPYC), summing to 60 s.", "Gaussian-process model of a hybrid's correction to the bands, 3 runs: 1 to 3 s each on 4 vCPUs (Intel Xeon), summing to 6 s.", "HSE06+SOC single point with band energies, 2 runs (12 atoms, 16 k-points, light settings): 65 s (bands at 28 k-points) and 75 s (bands at 20 k-points) on 16 vCPUs (AMD EPYC).", "BoltzTraP2, band interpolation and Boltzmann transport (12 atoms, 18 bands, 104 irreducible k-points): 9 s on 4 vCPUs (Intel Xeon).", "BoltzTraP2, band interpolation and search for valleys (12 atoms, 18 bands, 104 irreducible k-points): 3 s on 4 vCPUs (Intel Xeon).", "Together these used 55 vCPU-minutes."]}}